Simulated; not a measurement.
{"formula": "HfZr2Ni4Bi2Sb2", "space_group": "I-42m", "property": "Bader charges", "method": {"name": "r²SCAN, with Bader's analysis of the density", "program": "our DFT code", "known_error": "In our tests on over 100 crystals, our DFT code's and VASP's mean charges of an element differed by 0.01 e in the median, and by about 0.3 e at most, in perchlorates, where our DFT code's match a calculation with all the electrons."}, "notes": ["A Bader charge is not an oxidation state: in a salt it's usually smaller, and in an alloy it also counts how the atoms share the space.", "Our own script averages the atoms' charges, and gives any maximum of the density on a bond between two like atoms of a non-metal or metalloid to those atoms.", "The values leave out spin–orbit coupling."], "caution": "The crystal's structure or ground state is in some doubt; see the notes after the results.", "values": {"mean_charges_e": {"Hf": 1.61, "Zr": 1.53, "Ni": -0.73, "Bi": -0.38, "Sb": -0.49}, "mean_basin_volumes_Å3": {"Hf": 14.9, "Zr": 14.9, "Ni": 16.7, "Bi": 28.5, "Sb": 29.2}}, "structure": {"cell": {"a": 6.143, "c": 12.02}, "sites": [["Hf", "2a", 0, 0, 0], ["Zr", "4d", 0, 0.5, 0.25], ["Ni", "8i", 0.2359, 0.2359, 0.125], ["Bi", "4e", 0, 0, 0.2683], ["Sb", "4c", 0, 0.5, 0]], "relaxed_in": "r²SCAN", "starting_structure": "a calculated one from the Open Quantum Materials Database"}, "ground_state": {"method": "r²SCAN", "program": "our DFT code", "energy_above_hull_meV_per_atom": 14, "magnetic_order": "none"}, "notes_on_the_results": {"notes": ["The remaining notes are on the crystal's structure and ground state.", "Without spin–orbit coupling, a narrow gap in r²SCAN of a compound of Sb, Te, Hg or Tl can be too wide as well as too narrow."]}, "run_times": {"this_property": ["Our DFT code, r²SCAN single point with Bader charges (11 atoms, 200 k-points): 47 s on 4 vCPUs (AMD EPYC)."]}}